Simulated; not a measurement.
{"material": "amorphous Mg₀.₇B₀.₃O₁.₁₅ on monolayer WS₂", "family": "amorphous insulators on monolayer channels", "design": {"channel": "WS2", "host": "Mg", "guest": "B", "share": 0.3, "nitrogen": 0}, "what": "one periodic stack of amorphous Mg₀.₇B₀.₃O₁.₁₅ and monolayer WS₂, with two interfaces", "formula": "Mg47W12B20H8O81S24", "method": "A stack is periodic, with one perfect trigonal prismatic sheet of 12 formula units between the two faces of a film of the insulator. The film was melted and quenched alone by the learned potential PET-MAD, with every mass set to 25 u, and four hydrogens on each face, which extra anions balance (two H₂O in an oxide). Restraints kept it within 21 Å, the anions apart, and each hydrogen on an anion near its face. That potential, with D3's dispersion, laid the sheet on the film and set the stack's height. Then r²SCAN+rVV10 relaxed its atoms for up to about eight steps at Γ, and r²SCAN at one other k-point lined up the sheet and the film's middle by the potentials at their atoms. The insulator's edges are medians over 6 cells of the glass alone, which PET-MAD quenched and r²SCAN relaxed. They are from PBE0 with 1/ε∞ of exact exchange, in one snapshot of PET-MAD's zero-point and 300 K vibrations. The sheet is cut from the 2H crystal, as r²SCAN+rVV10 relaxes that. Its edges are the free sheet's in HSE06, each moved as spin–orbit coupling moves r²SCAN's. The code is our DFT code, but for the crystal, the spin–orbit shifts and the glass's ε∞, which are VASP's.", "check_against_measurements": {"summary": "This method failed its check, against 20 barriers for holes by photoemission on MoS₂ and WS₂ of one or more layers. A change of insulator was 1.31 eV off (root mean square), where 0.5 was allowed and predicting no change gives 1.28. The values were 1.0 eV off, and the worst, one each of TiO₂ and ZnO, 2.5 eV. Three changes of channel on silica were 0.95 eV off, against 0.57. Six conduction edges by internal photoemission were from 0.4 eV too low to 1.4 eV too high. These figures are from before hydrogen was tethered to the anions in the melt. The channel's gap, which the barrier for electrons subtracts, is unchecked, as are the density, the permittivity and the bonds.", "properties": {}}, "caveats": ["The barriers rest on the dipoles of the film's faces, which the potential and the assumed amount of hydrogen set, and the standard errors leave that out. The potential feels no long-range field, and nothing keeps a film unpolarised. So a stack's barriers are for the film's middle, between faces whose own can differ by 2 eV. An insulator that is grown on a sheet may meet it quite differently, and its screening of the sheet's gap isn't included.", "A stack has a gap if r²SCAN gives it over 0.3 eV at its one k-point. The others are averaged in, and the mean is unsound if they are the majority.", "By our own rule, a cell is partly crystallised if its cations' strongest Bragg peak is over half a perfect crystal's. Glassy ones have 0.15 to 0.4 of it, and some lie between.", "The hybrid's gaps of these glasses can miss those of real films by about 2 eV either way. Silica's is 9.9 eV against a measured 8.9 (Afanas'ev and Stesmans, 2000).", "The quick quench leaves defects in some films, such as molecules of water, or silicon with under four anions."], "this_stack": {"electron_barrier_ev": 3.165, "hole_barrier_ev": 1.788, "r2scan_gap_at_one_k_point_ev": 1.74}, "mean_of_all_stacks": {"electron_barrier_ev": 3.022, "hole_barrier_ev": 1.932, "percent_with_a_gap": 100.0}, "partly_crystallised": false, "strongest_bragg_peak_of_the_cations": 0.165, "closest_pair_across_without_hydrogen": {"atoms": "S–O", "angstrom": 3.06}, "hydrogens_on_no_anion": 0, "quench_ps": 15.9, "structure_from_learned_potential": {"lattice_angstrom": [[10.97, 0.0, 0.0], [-5.485, 9.5, 0.0], [0.0, 0.0, 25.943]], "sites_fractional": [["W", 0.1728, 0.6697, 0.0586], ["S", 0.8396, 0.3364, 0.999], ["S", 0.8389, 0.3359, 0.1192], ["W", 0.3401, 0.004, 0.0576], ["S", 0.0063, 0.6685, 0.9983], ["S", 0.0064, 0.6705, 0.1188], ["W", 0.1731, 0.1694, 0.0587], ["S", 0.8392, 0.8363, 0.9983], ["S", 0.8404, 0.8371, 0.1186], ["W", 0.3402, 0.5027, 0.0591], ["S", 0.0064, 0.1705, 0.9988], ["S", 0.0061, 0.1694, 0.1189], ["W", 0.5074, 0.836, 0.0582], ["S", 0.1736, 0.5033, 0.9994], ["S", 0.1731, 0.5036, 0.1192], ["W", 0.506, 0.336, 0.0586], ["S", 0.1725, 0.0036, 0.9978], ["S", 0.1737, 0.0021, 0.1179], ["W", 0.6727, 0.6694, 0.0587], ["S", 0.339, 0.3361, 0.9986], ["S", 0.3392, 0.3352, 0.1191], ["W", 0.8394, 0.003, 0.0587], ["S", 0.5059, 0.6683, 0.9984], ["S", 0.5067, 0.6703, 0.119], ["W", 0.6726, 0.1695, 0.0586], ["S", 0.3395, 0.8354, 0.998], ["S", 0.3418, 0.8388, 0.1172], ["W", 0.8394, 0.5029, 0.0589], ["S", 0.5076, 0.1709, 0.9978], ["S", 0.5059, 0.1692, 0.1184], ["W", 0.0064, 0.8361, 0.0582], ["S", 0.6731, 0.5029, 0.9986], ["S", 0.6724, 0.5028, 0.119], ["W", 0.006, 0.3365, 0.0593], ["S", 0.6737, 0.0037, 0.9981], ["S", 0.673, 0.0033, 0.1187], ["O", 0.068, 0.2537, 0.6741], ["Mg", 0.0019, 0.6197, 0.3686], ["Mg", 0.9959, 0.0238, 0.5072], ["O", 0.0209, 0.3632, 0.8948], ["O", 0.2857, 0.0318, 0.7602], ["Mg", 0.4294, 0.7184, 0.75], ["Mg", 0.5818, 0.7222, 0.6538], ["Mg", 0.8887, 0.178, 0.866], ["Mg", 0.7483, 0.0999, 0.5738], ["O", 0.7506, 0.6979, 0.6721], ["O", 0.3855, 0.9841, 0.4799], ["O", 0.9815, 0.852, 0.273], ["B", 0.3305, 0.4638, 0.7553], ["O", 0.2658, 0.2371, 0.6127], ["O", 0.9115, 0.5552, 0.2976], ["O", 0.0508, 0.7972, 0.5973], ["O", 0.5647, 0.3743, 0.608], ["B", 0.5761, 0.2147, 0.7188], ["O", 0.5171, 0.337, 0.8306], ["O", 0.1431, 0.2307, 0.4981], ["O", 0.6467, 0.1955, 0.5548], ["O", 0.7714, 0.4454, 0.3935], ["O", 0.9442, 0.769, 0.3601], ["O", 0.8874, 0.9984, 0.8767], ["Mg", 0.0125, 0.1802, 0.7454], ["O", 0.4881, 0.7188, 0.2816], ["B", 0.5519, 0.4651, 0.4783], ["Mg", 0.3407, 0.7607, 0.2753], ["O", 0.2824, 0.5269, 0.7202], ["O", 0.0764, 0.5682, 0.6337], ["Mg", 0.9311, 0.7093, 0.6596], ["B", 0.9387, 0.2274, 0.6589], ["O", 0.0349, 0.1519, 0.3228], ["O", 0.8436, 0.9603, 0.3626], ["O", 0.5569, 0.3276, 0.7232], ["B", 0.2928, 0.018, 0.5035], ["O", 0.8894, 0.8233, 0.5453], ["O", 0.9517, 0.981, 0.7577], ["O", 0.4073, 0.7222, 0.6142], ["Mg", 0.4988, 0.1464, 0.3003], ["O", 0.4144, 0.4184, 0.463], ["Mg", 0.3378, 0.9747, 0.6914], ["B", 0.9491, 0.4971, 0.6608], ["Mg", 0.7322, 0.5182, 0.328], ["O", 0.1327, 0.6329, 0.7974], ["B", 0.9605, 0.0966, 0.3657], ["O", 0.6342, 0.3514, 0.284], ["O", 0.4386, 0.556, 0.7866], ["B", 0.997, 0.8794, 0.5796], ["O", 0.7734, 0.6953, 0.7971], ["Mg", 0.0567, 0.7188, 0.265], ["Mg", 0.6517, 0.4814, 0.6746], ["O", 0.7241, 0.2315, 0.4368], ["O", 0.8707, 0.884, 0.4459], ["B", 0.2669, 0.1406, 0.2303], ["B", 0.7689, 0.3153, 0.393], ["O", 0.0571, 0.8244, 0.8343], ["O", 0.7473, 0.6959, 0.3053], ["B", 0.7864, 0.869, 0.4053], ["O", 0.2786, 0.3213, 0.7494], ["Mg", 0.9316, 0.6369, 0.7892], ["Mg", 0.1537, 0.6103, 0.7222], ["Mg", 0.6575, 0.2832, 0.8311], ["O", 0.3583, 0.1361, 0.5347], ["Mg", 0.6659, 0.8122, 0.3191], ["O", 0.0781, 0.5003, 0.396], ["Mg", 0.2112, 0.7429, 0.5988], ["O", 0.3844, 0.9255, 0.6122], ["Mg", 0.2681, 0.3674, 0.6686], ["O", 0.6462, 0.7813, 0.3978], ["O", 0.1526, 0.137, 0.2207], ["Mg", 0.8279, 0.3561, 0.2802], ["Mg", 0.2121, 0.8334, 0.783], ["O", 0.379, 0.1424, 0.2411], ["B", 0.7307, 0.0635, 0.2552], ["B", 0.117, 0.3336, 0.5161], ["B", 0.3036, 0.0847, 0.384], ["B", 0.2176, 0.5311, 0.3982], ["O", 0.9079, 0.2598, 0.6112], ["Mg", 0.3627, 0.7958, 0.4793], ["O", 0.0011, 0.3521, 0.2692], ["O", 0.6345, 0.1741, 0.7576], ["Mg", 0.0245, 0.455, 0.8312], ["B", 0.1787, 0.0996, 0.6224], ["Mg", 0.7233, 0.4016, 0.5629], ["B", 0.8923, 0.7745, 0.313], ["O", 0.9873, 0.1786, 0.4082], ["O", 0.4781, 0.5039, 0.6528], ["Mg", 0.4909, 0.633, 0.4398], ["O", 0.8153, 0.034, 0.5157], ["Mg", 0.3758, 0.607, 0.5514], ["Mg", 0.0303, 0.7322, 0.5199], ["O", 0.2039, 0.725, 0.223], ["B", 0.4999, 0.4548, 0.6062], ["Mg", 0.0161, 0.4414, 0.57], ["Mg", 0.8585, 0.1766, 0.4616], ["O", 0.7775, 0.9789, 0.2587], ["O", 0.6115, 0.8306, 0.7195], ["O", 0.4259, 0.1804, 0.3646], ["O", 0.8397, 0.4381, 0.8094], ["O", 0.832, 0.4983, 0.6423], ["O", 0.7017, 0.1621, 0.8732], ["Mg", 0.323, 0.2974, 0.5379], ["O", 0.6149, 0.9426, 0.6221], ["O", 0.3271, 0.8099, 0.7252], ["Mg", 0.0624, 0.8793, 0.4204], ["O", 0.3141, 0.6436, 0.4265], ["O", 0.2029, 0.1001, 0.409], ["O", 0.8197, 0.2804, 0.351], ["Mg", 0.7736, 0.806, 0.7359], ["O", 0.0091, 0.3498, 0.4972], ["O", 0.9014, 0.5168, 0.5273], ["Mg", 0.0365, 0.3348, 0.3438], ["Mg", 0.0593, 0.544, 0.4709], ["O", 0.5083, 0.7492, 0.5029], ["O", 0.1969, 0.4244, 0.5539], ["O", 0.1965, 0.6813, 0.5265], ["O", 0.9575, 0.4555, 0.7085], ["O", 0.5324, 0.128, 0.6757], ["Mg", 0.5931, 0.5279, 0.8116], ["Mg", 0.2264, 0.2821, 0.4225], ["Mg", 0.4817, 0.1484, 0.5983], ["O", 0.6794, 0.1432, 0.2547], ["O", 0.1476, 0.9423, 0.4973], ["O", 0.1904, 0.7391, 0.3263], ["B", 0.4717, 0.8674, 0.6149], ["O", 0.2516, 0.9346, 0.3796], ["O", 0.8366, 0.1606, 0.6969], ["O", 0.058, 0.0229, 0.5901], ["O", 0.6526, 0.6056, 0.4716], ["Mg", 0.9156, 0.8851, 0.8262], ["O", 0.9634, 0.2669, 0.7984], ["O", 0.6049, 0.3808, 0.4937], ["O", 0.2441, 0.4341, 0.3763], ["Mg", 0.9869, 0.0315, 0.2633], ["O", 0.0017, 0.6802, 0.4456], ["Mg", 0.8413, 0.3038, 0.7543], ["Mg", 0.7182, 0.8143, 0.5043], ["O", 0.0348, 0.7599, 0.7251], ["O", 0.1998, 0.0288, 0.6611], ["Mg", 0.3881, 0.2339, 0.7759], ["Mg", 0.5619, 0.1815, 0.4856], ["Mg", 0.1023, 0.965, 0.7276], ["O", 0.4691, 0.494, 0.5616], ["Mg", 0.7969, 0.5394, 0.4615], ["B", 0.2876, 0.8747, 0.3405], ["O", 0.4103, 0.9402, 0.3132], ["Mg", 0.64, 0.0191, 0.6986], ["H", 0.487, 0.645, 0.2614], ["H", 0.2225, 0.7445, 0.187], ["H", 0.5975, 0.3643, 0.2521], ["H", 0.0679, 0.3845, 0.2417], ["H", 0.8705, 0.9639, 0.9116], ["H", 0.0767, 0.8066, 0.8688], ["H", 0.0313, 0.3981, 0.9291], ["H", 0.6307, 0.0872, 0.8935]]}, "structure_after_r2scan": {"lattice_angstrom": [[10.97, 0.0, 0.0], [-5.485, 9.5, 0.0], [0.0, 0.0, 25.943]], "sites_fractional": [["W", 0.1959, 0.6889, 0.058], ["S", 0.8611, 0.3551, 0.9978], ["S", 0.8617, 0.355, 0.1187], ["W", 0.3631, 0.0226, 0.0571], ["S", 0.0289, 0.6879, 0.9972], ["S", 0.0278, 0.6889, 0.118], ["W", 0.1955, 0.1884, 0.0579], ["S", 0.8618, 0.8548, 0.9976], ["S", 0.8632, 0.8557, 0.1184], ["W", 0.3628, 0.5217, 0.0582], ["S", 0.0291, 0.1888, 0.9975], ["S", 0.0289, 0.1887, 0.1185], ["W", 0.5296, 0.855, 0.0577], ["S", 0.1967, 0.5227, 0.9981], ["S", 0.1957, 0.5216, 0.1185], ["W", 0.5289, 0.355, 0.0578], ["S", 0.1957, 0.0224, 0.9968], ["S", 0.1966, 0.0211, 0.1175], ["W", 0.6955, 0.6884, 0.0581], ["S", 0.3622, 0.3552, 0.9974], ["S", 0.3622, 0.3544, 0.1186], ["W", 0.8627, 0.0223, 0.058], ["S", 0.5291, 0.6879, 0.9974], ["S", 0.5292, 0.6887, 0.1187], ["W", 0.6953, 0.1885, 0.0579], ["S", 0.3628, 0.8549, 0.9971], ["S", 0.3643, 0.8574, 0.1177], ["W", 0.8617, 0.5216, 0.058], ["S", 0.5299, 0.1894, 0.9968], ["S", 0.5287, 0.1883, 0.1182], ["W", 0.0293, 0.8555, 0.0574], ["S", 0.6955, 0.522, 0.9974], ["S", 0.6951, 0.5214, 0.1186], ["W", 0.0285, 0.3551, 0.0581], ["S", 0.696, 0.0221, 0.9974], ["S", 0.6958, 0.0219, 0.1184], ["O", 0.0647, 0.2512, 0.674], ["Mg", 0.9927, 0.6116, 0.3682], ["Mg", 0.9902, 0.0195, 0.507], ["O", 0.0248, 0.3595, 0.8947], ["O", 0.282, 0.0299, 0.7617], ["Mg", 0.4254, 0.7161, 0.7514], ["Mg", 0.5775, 0.7206, 0.6545], ["Mg", 0.8872, 0.1763, 0.8649], ["Mg", 0.7444, 0.0974, 0.5741], ["O", 0.7467, 0.6967, 0.6732], ["O", 0.3776, 0.9789, 0.4793], ["O", 0.977, 0.8468, 0.2718], ["B", 0.3276, 0.4614, 0.756], ["O", 0.2628, 0.2331, 0.6135], ["O", 0.9043, 0.5476, 0.2959], ["O", 0.0454, 0.7939, 0.598], ["O", 0.5613, 0.3712, 0.6085], ["B", 0.5728, 0.2137, 0.7206], ["O", 0.5135, 0.334, 0.8334], ["O", 0.1367, 0.2263, 0.4983], ["O", 0.6393, 0.1895, 0.5551], ["O", 0.7655, 0.4402, 0.392], ["O", 0.9378, 0.7615, 0.3586], ["O", 0.8805, 0.995, 0.8765], ["Mg", 0.0071, 0.1757, 0.745], ["O", 0.4839, 0.7135, 0.2802], ["B", 0.5454, 0.4595, 0.4781], ["Mg", 0.3368, 0.7552, 0.275], ["O", 0.2807, 0.5251, 0.7205], ["O", 0.0741, 0.5671, 0.6354], ["Mg", 0.9269, 0.708, 0.6607], ["B", 0.9351, 0.226, 0.6591], ["O", 0.0283, 0.1466, 0.3225], ["O", 0.8365, 0.9542, 0.362], ["O", 0.5543, 0.3274, 0.7251], ["B", 0.2853, 0.0128, 0.5035], ["O", 0.8844, 0.82, 0.5456], ["O", 0.9471, 0.9772, 0.759], ["O", 0.4046, 0.7202, 0.6147], ["Mg", 0.4921, 0.14, 0.3006], ["O", 0.4074, 0.4128, 0.4628], ["Mg", 0.334, 0.9733, 0.6923], ["B", 0.9459, 0.4959, 0.6623], ["Mg", 0.725, 0.5128, 0.3264], ["O", 0.1336, 0.631, 0.7979], ["B", 0.9533, 0.0909, 0.3655], ["O", 0.6261, 0.3439, 0.2826], ["O", 0.435, 0.5535, 0.7878], ["B", 0.9919, 0.8765, 0.5801], ["O", 0.7695, 0.6915, 0.7984], ["Mg", 0.0518, 0.713, 0.2655], ["Mg", 0.6476, 0.4791, 0.675], ["O", 0.7172, 0.2273, 0.4366], ["O", 0.8627, 0.8776, 0.4454], ["B", 0.2614, 0.1296, 0.2302], ["B", 0.76, 0.3084, 0.3921], ["O", 0.0533, 0.8198, 0.8359], ["O", 0.7414, 0.6915, 0.3036], ["B", 0.7781, 0.8633, 0.4051], ["O", 0.276, 0.3191, 0.7502], ["Mg", 0.928, 0.6326, 0.7895], ["Mg", 0.1521, 0.6081, 0.7218], ["Mg", 0.6562, 0.2828, 0.8323], ["O", 0.3511, 0.1309, 0.5347], ["Mg", 0.6599, 0.8078, 0.319], ["O", 0.0679, 0.4911, 0.3942], ["Mg", 0.2061, 0.7424, 0.5996], ["O", 0.3808, 0.9237, 0.6133], ["Mg", 0.2654, 0.3652, 0.669], ["O", 0.6373, 0.7754, 0.3972], ["O", 0.149, 0.1296, 0.2198], ["Mg", 0.8198, 0.3481, 0.2798], ["Mg", 0.2095, 0.8309, 0.7838], ["O", 0.3735, 0.1296, 0.2393], ["B", 0.7284, 0.0594, 0.2537], ["B", 0.1112, 0.3298, 0.5164], ["B", 0.2923, 0.0772, 0.3826], ["B", 0.2073, 0.5218, 0.3982], ["O", 0.9038, 0.2597, 0.6116], ["Mg", 0.3564, 0.7915, 0.4806], ["O", 0.9938, 0.344, 0.2674], ["O", 0.6315, 0.1738, 0.7596], ["Mg", 0.0257, 0.4531, 0.831], ["B", 0.1736, 0.0957, 0.6233], ["Mg", 0.7173, 0.3952, 0.5628], ["B", 0.8862, 0.7691, 0.3119], ["O", 0.9793, 0.1738, 0.4077], ["O", 0.4748, 0.502, 0.6527], ["Mg", 0.483, 0.6273, 0.4405], ["O", 0.8105, 0.0307, 0.5157], ["Mg", 0.3709, 0.6026, 0.5526], ["Mg", 0.0219, 0.7264, 0.5204], ["O", 0.1967, 0.7116, 0.2227], ["B", 0.496, 0.4511, 0.6062], ["Mg", 0.013, 0.4417, 0.5702], ["Mg", 0.8532, 0.1741, 0.4618], ["O", 0.7752, 0.9749, 0.2573], ["O", 0.6074, 0.8287, 0.7208], ["O", 0.413, 0.1742, 0.3624], ["O", 0.8392, 0.4356, 0.8116], ["O", 0.829, 0.4975, 0.6439], ["O", 0.7009, 0.1607, 0.8751], ["Mg", 0.3157, 0.2923, 0.5385], ["O", 0.6115, 0.9409, 0.6231], ["O", 0.3246, 0.8088, 0.7258], ["Mg", 0.0531, 0.8721, 0.42], ["O", 0.298, 0.6306, 0.4296], ["O", 0.1921, 0.0917, 0.4084], ["O", 0.8067, 0.2695, 0.3498], ["Mg", 0.7679, 0.8027, 0.7372], ["O", 0.005, 0.3483, 0.497], ["O", 0.895, 0.5127, 0.5278], ["Mg", 0.0278, 0.3271, 0.3432], ["Mg", 0.0606, 0.5435, 0.47], ["O", 0.5019, 0.7446, 0.5033], ["O", 0.1915, 0.4201, 0.5545], ["O", 0.19, 0.678, 0.5278], ["O", 0.9541, 0.4546, 0.7103], ["O", 0.5291, 0.1269, 0.6774], ["Mg", 0.5883, 0.5249, 0.8133], ["Mg", 0.2209, 0.2764, 0.4224], ["Mg", 0.476, 0.1452, 0.5992], ["O", 0.6762, 0.1383, 0.2514], ["O", 0.1399, 0.937, 0.4972], ["O", 0.1853, 0.7322, 0.3255], ["B", 0.4682, 0.8654, 0.6156], ["O", 0.2425, 0.9275, 0.3782], ["O", 0.8333, 0.1594, 0.6976], ["O", 0.053, 0.0197, 0.5909], ["O", 0.6459, 0.6002, 0.471], ["Mg", 0.9127, 0.8807, 0.8271], ["O", 0.9619, 0.2646, 0.7983], ["O", 0.5985, 0.3752, 0.4935], ["O", 0.2378, 0.4284, 0.3757], ["Mg", 0.9836, 0.0275, 0.2633], ["O", 0.9956, 0.6739, 0.4451], ["Mg", 0.8384, 0.3015, 0.755], ["Mg", 0.7121, 0.8102, 0.5049], ["O", 0.0311, 0.7578, 0.7264], ["O", 0.1935, 0.0247, 0.6624], ["Mg", 0.3837, 0.2318, 0.7781], ["Mg", 0.5542, 0.1757, 0.486], ["Mg", 0.0987, 0.9625, 0.7291], ["O", 0.4639, 0.4888, 0.5613], ["Mg", 0.7898, 0.5315, 0.4613], ["B", 0.2817, 0.8682, 0.34], ["O", 0.4057, 0.934, 0.3131], ["Mg", 0.6363, 0.0169, 0.699], ["H", 0.4816, 0.6347, 0.2631], ["H", 0.2066, 0.7151, 0.1862], ["H", 0.5877, 0.3534, 0.2506], ["H", 0.0629, 0.4093, 0.2438], ["H", 0.859, 0.9595, 0.9111], ["H", 0.0744, 0.8005, 0.8698], ["H", 0.0344, 0.3965, 0.9286], ["H", 0.6269, 0.0766, 0.8903]]}, "definitions": "The barrier for holes is the channel's valence edge less the insulator's, and that for electrons is the insulator's conduction edge less the channel's. By our own rule, the glass's valence edge passes over one filled level for every 20 anions, which in oxides usually puts it 0.2 to 0.7 eV under the highest, and with nitrogen can put it further. Its conduction edge passes over up to as many empty levels that are spread over fewer than ten atoms.", "run_times": ["r²SCAN and HSE06 on the channel in our DFT code, 2 runs (3 to 12 atoms): 22 to 28 s each on 16 vCPUs (AMD EPYC, Intel Xeon).", "melt, quench and vibrations of the glass with PET-MAD, 6 runs (129 atoms): 2,353 to 2,825 s each on 4 vCPUs (AMD EPYC).", "r²SCAN relaxation of the glass in our DFT code, 6 runs (129 atoms): 136 to 597 s each on 16 vCPUs (AMD EPYC, Intel Xeon).", "levels of the glass in our DFT code, once with HSE06 and twice with dielectric-dependent PBE0, 6 runs (129 atoms): 251 to 660 s each on 16 vCPUs (Intel Xeon).", "melt and quench of the film with PET-MAD, 16 runs (156 atoms): 1,926 to 3,214 s each on 4 vCPUs (AMD EPYC).", "relaxation of the sheet on the film with PET-MAD and D3, 16 runs (192 atoms): 480 to 947 s each on 4 vCPUs (AMD EPYC, Intel Xeon).", "r²SCAN+rVV10 relaxation of the stack in our DFT code, 16 runs (192 atoms): 54 to 220 s each on 16 vCPUs (AMD EPYC, Intel Xeon)."]}